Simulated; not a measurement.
{"material": "amorphous ZrO₂ on Si₃Ge", "family": "amorphous insulators on silicon, germanium and other cubic channels", "design": {"channel": "Si3Ge", "host": "Zr", "guest": null, "share": 0.2, "nitrogen": 0}, "what": "one periodic stack of amorphous ZrO₂ and Si₃Ge(001), with two interfaces", "formula": "Zr38Ge24O92Si64", "method": "A stack is periodic, with two abrupt interfaces on Si₃Ge(001), and has no native oxide, interlayer, hydrogen or fixed charge. The insulator has just enough extra anions to take the electrons of the faces' cut bonds. The channel is an unstrained, ordered cell of eight atoms, and not a random alloy. The insulator was melted and quenched between the faces by the learned potential PET-MAD, with every mass set to 25 u, under restraints that keep the channel whole, its back bonds free of anions, the anions apart and the film unpolarised. Then r²SCAN relaxed it for up to about eight steps at one k-point, with the channel's inner planes held, and lined up the two sides by the potentials at their atoms. The insulator's edges are medians over 6 cells of the glass alone, which PET-MAD quenched and r²SCAN relaxed. They are from PBE0 with 1/ε∞ of exact exchange, in one snapshot of PET-MAD's zero-point and 300 K vibrations. The channel's edges are HSE06's at r²SCAN's lattice, with the valence edge raised as spin–orbit coupling raises r²SCAN's. The code is our DFT code, but for the channel's lattice and spin–orbit shift and the glass's ε∞, which are VASP's.", "check_against_measurements": {"summary": "This method failed its check, against internal photoemission from one group on 12 channels and photoemission from seven groups on silicon. Between channels, a change in the insulator's conduction edge over the channel's valence edge was 0.68 eV off (root mean square), where 0.5 was allowed and predicting no change gives 0.70. A change of insulator was 0.69 eV off for electrons, against 0.64, and 0.87 for holes, against 0.92. Without silica, both were about twice as far off as predicting no change. Against internal photoemission, the conduction edges of insulators other than silica lay 0.5 eV too low on silicon, on average, and 0.5 eV too high on germanium. Barriers for holes were 0.7 eV too high on average, and Al₂O₃'s and HfO₂'s on silicon 0.9 to 2.3 eV too high. Nine of the alloy channels weren't compared, SiGe among them. The channel's gap, which the barrier for electrons subtracts, is unchecked, as are the density, the permittivity and the bonds.", "properties": {}}, "caveats": ["The potential feels no long-range field, and it sets where the ions near the interface end up, and so the interface's dipole. Melting eight pairs again in r²SCAN moved their mean barriers by up to 0.7 eV, and the standard errors leave that out.", "A stack has a gap if r²SCAN gives it over 0.3 eV at its one k-point. The others are averaged in, and the mean is unsound if they are the majority.", "By our own rule, a cell is partly crystallised if its cations' strongest Bragg peak is over half a perfect crystal's. Glassy ones have 0.15 to 0.4 of it, and some lie between.", "The hybrid's gaps of these glasses can miss those of real films by about 2 eV either way. Silica's is 9.9 eV against a measured 8.9 (Afanas'ev and Stesmans, 2000)."], "against_photoemission": "This very pair wasn't compared. In the check's ZrO₂ on Si, the insulator's conduction edge over the channel's valence edge is 0.57 eV below the median of 3 series of measurements (whose values span 1.0 eV), and the barrier for holes is 0.30 eV above the median of 3 series of measurements (whose values span 0.6 eV). This design may miss by another amount.", "this_stack": {"electron_barrier_ev": null, "hole_barrier_ev": null, "r2scan_gap_at_one_k_point_ev": 1.017}, "mean_of_all_stacks": {"electron_barrier_ev": null, "hole_barrier_ev": null, "percent_with_a_gap": 100.0}, "partly_crystallised": false, "strongest_bragg_peak_of_the_cations": 0.293, "mean_atom_of_the_channel_faces": {"bonds_to_insulator_anions": 2.125, "bonds_to_insulator_cations": 0.0, "bonds_along_the_face": 0.0, "share_with_under_four_bonds": 0.0}, "largest_force_left_ev_angstrom": 0.089, "quench_ps": 13.8, "structure_from_learned_potential": {"lattice_angstrom": [[10.99, 0.0, 0.0], [0.0, 10.99, 0.0], [0.0, 0.0, 30.073]], "sites_fractional": [["Si", 0.0149, 0.0154, 0.4528], ["Si", 0.2261, 0.2209, 0.4577], ["Si", 0.0287, 0.524, 0.4645], ["Si", 0.241, 0.7206, 0.458], ["Si", 0.5292, 0.0192, 0.4581], ["Si", 0.7399, 0.2238, 0.4634], ["Si", 0.5123, 0.5332, 0.4586], ["Si", 0.7306, 0.7217, 0.4819], ["Ge", 0.1217, 0.375, 0.4153], ["Si", 0.382, 0.1279, 0.4144], ["Ge", 0.1272, 0.8664, 0.4138], ["Si", 0.3791, 0.6274, 0.4083], ["Ge", 0.6243, 0.3728, 0.4197], ["Si", 0.8731, 0.1268, 0.4109], ["Ge", 0.6365, 0.8643, 0.4165], ["Si", 0.8746, 0.6338, 0.4222], ["Si", 0.9983, 0.2526, 0.3663], ["Ge", 0.255, 0.9985, 0.3673], ["Si", 0.9948, 0.746, 0.3683], ["Ge", 0.2496, 0.4971, 0.3658], ["Si", 0.5016, 0.2538, 0.3677], ["Ge", 0.7482, 0.9978, 0.366], ["Si", 0.5032, 0.7561, 0.3658], ["Ge", 0.7545, 0.5023, 0.371], ["Si", 0.1236, 0.1264, 0.3198], ["Si", 0.3764, 0.3736, 0.3198], ["Si", 0.1236, 0.6264, 0.3198], ["Si", 0.3764, 0.8736, 0.3198], ["Si", 0.6236, 0.1264, 0.3198], ["Si", 0.8764, 0.3736, 0.3198], ["Si", 0.6236, 0.6264, 0.3198], ["Si", 0.8764, 0.8736, 0.3198], ["Si", 0.9986, 0.0014, 0.2751], ["Si", 0.2514, 0.2486, 0.2751], ["Si", 0.9986, 0.5014, 0.2751], ["Si", 0.2514, 0.7486, 0.2751], ["Si", 0.4986, 0.0014, 0.2751], ["Si", 0.7514, 0.2486, 0.2751], ["Si", 0.4986, 0.5014, 0.2751], ["Si", 0.7514, 0.7486, 0.2751], ["Ge", 0.1236, 0.3736, 0.2294], ["Si", 0.3764, 0.1264, 0.2294], ["Ge", 0.1236, 0.8736, 0.2294], ["Si", 0.3764, 0.6264, 0.2294], ["Ge", 0.6236, 0.3736, 0.2294], ["Si", 0.8764, 0.1264, 0.2294], ["Ge", 0.6236, 0.8736, 0.2294], ["Si", 0.8764, 0.6264, 0.2294], ["Si", 0.9986, 0.2486, 0.1827], ["Ge", 0.2514, 0.0014, 0.1827], ["Si", 0.9986, 0.7486, 0.1827], ["Ge", 0.2514, 0.5014, 0.1827], ["Si", 0.4986, 0.2486, 0.1827], ["Ge", 0.7514, 0.0014, 0.1827], ["Si", 0.4986, 0.7486, 0.1827], ["Ge", 0.7514, 0.5014, 0.1827], ["Si", 0.1236, 0.1264, 0.137], ["Si", 0.3764, 0.3736, 0.137], ["Si", 0.1236, 0.6264, 0.137], ["Si", 0.3764, 0.8736, 0.137], ["Si", 0.6236, 0.1264, 0.137], ["Si", 0.8764, 0.3736, 0.137], ["Si", 0.6236, 0.6264, 0.137], ["Si", 0.8764, 0.8736, 0.137], ["Si", 0.002, 0.0005, 0.0874], ["Si", 0.2461, 0.2543, 0.0927], ["Si", 0.9951, 0.5061, 0.0907], ["Si", 0.2527, 0.7497, 0.0916], ["Si", 0.5051, 0.9952, 0.0949], ["Si", 0.7578, 0.2425, 0.0918], ["Si", 0.4984, 0.5042, 0.0909], ["Si", 0.7502, 0.7503, 0.091], ["Ge", 0.124, 0.3821, 0.0452], ["Si", 0.3793, 0.125, 0.0554], ["Ge", 0.1297, 0.8658, 0.0414], ["Si", 0.3849, 0.6404, 0.0439], ["Ge", 0.6215, 0.3639, 0.0501], ["Si", 0.8807, 0.1293, 0.0392], ["Ge", 0.6083, 0.8591, 0.0458], ["Si", 0.8714, 0.6304, 0.0419], ["Si", 0.9852, 0.2858, 0.9957], ["Ge", 0.2877, 0.9934, 0.0033], ["Si", 0.0153, 0.7297, 0.9935], ["Ge", 0.2395, 0.5313, 0.9973], ["Si", 0.5076, 0.224, 0.0071], ["Ge", 0.7145, 0.0144, 0.0004], ["Si", 0.4469, 0.7749, 0.983], ["Ge", 0.7506, 0.4742, 0.9992], ["O", 0.1833, 0.7939, 0.8636], ["O", 0.2415, 0.0684, 0.7254], ["O", 0.2085, 0.5524, 0.6782], ["O", 0.866, 0.3173, 0.8817], ["Zr", 0.4729, 0.4042, 0.9188], ["O", 0.7089, 0.8484, 0.5165], ["O", 0.5755, 0.3217, 0.8669], ["O", 0.9979, 0.9662, 0.716], ["O", 0.8919, 0.8454, 0.5946], ["O", 0.4285, 0.9256, 0.9786], ["O", 0.0687, 0.2708, 0.9512], ["O", 0.8001, 0.0806, 0.5734], ["Zr", 0.0317, 0.3714, 0.7468], ["O", 0.7376, 0.799, 0.6733], ["Zr", 0.099, 0.1217, 0.6862], ["O", 0.3722, 0.0798, 0.5785], ["Zr", 0.2341, 0.3918, 0.6409], ["Zr", 0.7459, 0.727, 0.5805], ["O", 0.1083, 0.3531, 0.5965], ["Zr", 0.8663, 0.8908, 0.9033], ["O", 0.796, 0.6482, 0.5247], ["Zr", 0.2221, 0.2121, 0.9151], ["O", 0.6783, 0.502, 0.6974], ["O", 0.4125, 0.8281, 0.8784], ["Zr", 0.641, 0.8474, 0.7868], ["O", 0.6802, 0.5415, 0.851], ["O", 0.3272, 0.8882, 0.7877], ["O", 0.1412, 0.6198, 0.4757], ["O", 0.7152, 0.2371, 0.7079], ["O", 0.9684, 0.734, 0.6845], ["O", 0.6207, 0.8684, 0.5963], ["O", 0.1004, 0.3276, 0.8719], ["O", 0.124, 0.1127, 0.4646], ["O", 0.5962, 0.9794, 0.8361], ["O", 0.6357, 0.4839, 0.9537], ["O", 0.1354, 0.5608, 0.8811], ["O", 0.9537, 0.9636, 0.4985], ["Zr", 0.299, 0.9569, 0.847], ["Zr", 0.6497, 0.0001, 0.5497], ["O", 0.6094, 0.1345, 0.9856], ["O", 0.2406, 0.7786, 0.6992], ["Zr", 0.5059, 0.5381, 0.8168], ["O", 0.9277, 0.5331, 0.8442], ["O", 0.1187, 0.5309, 0.7807], ["Zr", 0.3285, 0.9206, 0.5492], ["O", 0.5632, 0.7547, 0.9491], ["O", 0.4657, 0.796, 0.6752], ["O", 0.3105, 0.4966, 0.9447], ["O", 0.8065, 0.2781, 0.507], ["Zr", 0.3596, 0.9121, 0.7237], ["Zr", 0.5275, 0.1593, 0.8305], ["O", 0.5117, 0.2072, 0.7629], ["O", 0.2977, 0.5568, 0.5966], ["O", 0.0257, 0.1778, 0.5504], ["O", 0.594, 0.0951, 0.6117], ["O", 0.9156, 0.0559, 0.8899], ["Zr", 0.9696, 0.4618, 0.9035], ["Zr", 0.8185, 0.1542, 0.7579], ["Zr", 0.3194, 0.2301, 0.7546], ["Zr", 0.3986, 0.6226, 0.5497], ["Zr", 0.5535, 0.9232, 0.9033], ["Zr", 0.933, 0.3328, 0.5524], ["O", 0.4847, 0.5754, 0.89], ["O", 0.9594, 0.8135, 0.9534], ["O", 0.2265, 0.1711, 0.6392], ["Zr", 0.5722, 0.3451, 0.7216], ["O", 0.8449, 0.59, 0.9254], ["O", 0.4284, 0.2826, 0.9666], ["O", 0.8259, 0.3311, 0.6068], ["Zr", 0.5955, 0.9263, 0.6626], ["O", 0.7998, 0.7471, 0.7605], ["O", 0.101, 0.615, 0.9764], ["O", 0.4015, 0.2934, 0.6935], ["O", 0.4284, 0.5006, 0.5022], ["O", 0.774, 0.9783, 0.7669], ["Zr", 0.9011, 0.901, 0.6623], ["Zr", 0.2111, 0.195, 0.5679], ["Zr", 0.1035, 0.6531, 0.7202], ["O", 0.9359, 0.8208, 0.8427], ["O", 0.9556, 0.2172, 0.7139], ["Zr", 0.6743, 0.6324, 0.9088], ["O", 0.3355, 0.3308, 0.8797], ["O", 0.9926, 0.4624, 0.5118], ["O", 0.6, 0.6445, 0.4783], ["O", 0.9041, 0.3103, 0.7924], ["O", 0.3131, 0.7598, 0.5055], ["O", 0.159, 0.2863, 0.7885], ["Zr", 0.2276, 0.4252, 0.8297], ["O", 0.4616, 0.538, 0.6633], ["O", 0.8816, 0.3849, 0.9766], ["O", 0.3771, 0.3962, 0.7873], ["O", 0.0064, 0.0388, 0.633], ["O", 0.5453, 0.6934, 0.7909], ["O", 0.3261, 0.5853, 0.8326], ["O", 0.1642, 0.9899, 0.5559], ["O", 0.9517, 0.5229, 0.7183], ["Zr", 0.0542, 0.6731, 0.8329], ["O", 0.6419, 0.1113, 0.4832], ["Zr", 0.9385, 0.8955, 0.7768], ["O", 0.0732, 0.7651, 0.7734], ["Zr", 0.3444, 0.6754, 0.6517], ["O", 0.3548, 0.3179, 0.5976], ["O", 0.3222, 0.7342, 0.9572], ["Zr", 0.9729, 0.9988, 0.5627], ["O", 0.7033, 0.8045, 0.8799], ["O", 0.5901, 0.3133, 0.6418], ["O", 0.9705, 0.0728, 0.7969], ["O", 0.2383, 0.0816, 0.9587], ["O", 0.1611, 0.0927, 0.8695], ["Zr", 0.6154, 0.4988, 0.6323], ["Zr", 0.3001, 0.6693, 0.8951], ["O", 0.7133, 0.1988, 0.8116], ["Zr", 0.8042, 0.6393, 0.7024], ["O", 0.7746, 0.5995, 0.6281], ["Zr", 0.4329, 0.1814, 0.6344], ["O", 0.4368, 0.0664, 0.8873], ["O", 0.3578, 0.7881, 0.5919], ["O", 0.4433, 0.0343, 0.6764], ["O", 0.2656, 0.2538, 0.5083], ["O", 0.1625, 0.3112, 0.7024], ["O", 0.5655, 0.6168, 0.5809], ["O", 0.6266, 0.4268, 0.7796], ["O", 0.3512, 0.12, 0.8103], ["O", 0.5503, 0.917, 0.738], ["Zr", 0.7538, 0.3785, 0.8321], ["O", 0.7215, 0.9626, 0.9427], ["Zr", 0.7404, 0.1937, 0.6367], ["Zr", 0.9917, 0.1806, 0.8512], ["O", 0.4793, 0.9711, 0.5083], ["O", 0.7639, 0.0288, 0.67]]}, "structure_after_r2scan": {"lattice_angstrom": [[10.99, 0.0, 0.0], [0.0, 10.99, 0.0], [0.0, 0.0, 30.073]], "sites_fractional": [["Si", 0.0124, 0.0125, 0.4512], ["Si", 0.2226, 0.2178, 0.4568], ["Si", 0.0249, 0.52, 0.4621], ["Si", 0.2378, 0.7161, 0.4564], ["Si", 0.5222, 0.0189, 0.4571], ["Si", 0.7362, 0.221, 0.4615], ["Si", 0.5096, 0.5309, 0.4564], ["Si", 0.7265, 0.7248, 0.4765], ["Ge", 0.1203, 0.3721, 0.4147], ["Si", 0.3789, 0.1289, 0.4138], ["Ge", 0.1261, 0.8642, 0.4131], ["Si", 0.3772, 0.6262, 0.4072], ["Ge", 0.6223, 0.3712, 0.4189], ["Si", 0.8712, 0.1248, 0.4102], ["Ge", 0.6312, 0.8649, 0.417], ["Si", 0.8731, 0.6321, 0.4216], ["Si", 0.9969, 0.2507, 0.3656], ["Ge", 0.2538, 0.9981, 0.3668], ["Si", 0.9937, 0.7438, 0.3675], ["Ge", 0.2481, 0.4958, 0.3651], ["Si", 0.5004, 0.2527, 0.367], ["Ge", 0.7463, 0.996, 0.3656], ["Si", 0.5021, 0.7551, 0.3652], ["Ge", 0.754, 0.5018, 0.3701], ["Si", 0.1236, 0.1264, 0.3198], ["Si", 0.3764, 0.3736, 0.3198], ["Si", 0.1236, 0.6264, 0.3198], ["Si", 0.3764, 0.8736, 0.3198], ["Si", 0.6236, 0.1264, 0.3198], ["Si", 0.8764, 0.3736, 0.3198], ["Si", 0.6236, 0.6264, 0.3198], ["Si", 0.8764, 0.8736, 0.3198], ["Si", 0.9986, 0.0014, 0.2751], ["Si", 0.2514, 0.2486, 0.2751], ["Si", 0.9986, 0.5014, 0.2751], ["Si", 0.2514, 0.7486, 0.2751], ["Si", 0.4986, 0.0014, 0.2751], ["Si", 0.7514, 0.2486, 0.2751], ["Si", 0.4986, 0.5014, 0.2751], ["Si", 0.7514, 0.7486, 0.2751], ["Ge", 0.1236, 0.3736, 0.2294], ["Si", 0.3764, 0.1264, 0.2294], ["Ge", 0.1236, 0.8736, 0.2294], ["Si", 0.3764, 0.6264, 0.2294], ["Ge", 0.6236, 0.3736, 0.2294], ["Si", 0.8764, 0.1264, 0.2294], ["Ge", 0.6236, 0.8736, 0.2294], ["Si", 0.8764, 0.6264, 0.2294], ["Si", 0.9986, 0.2486, 0.1827], ["Ge", 0.2514, 0.0014, 0.1827], ["Si", 0.9986, 0.7486, 0.1827], ["Ge", 0.2514, 0.5014, 0.1827], ["Si", 0.4986, 0.2486, 0.1827], ["Ge", 0.7514, 0.0014, 0.1827], ["Si", 0.4986, 0.7486, 0.1827], ["Ge", 0.7514, 0.5014, 0.1827], ["Si", 0.1236, 0.1264, 0.137], ["Si", 0.3764, 0.3736, 0.137], ["Si", 0.1236, 0.6264, 0.137], ["Si", 0.3764, 0.8736, 0.137], ["Si", 0.6236, 0.1264, 0.137], ["Si", 0.8764, 0.3736, 0.137], ["Si", 0.6236, 0.6264, 0.137], ["Si", 0.8764, 0.8736, 0.137], ["Si", 0.0019, 0.0003, 0.0871], ["Si", 0.2457, 0.2538, 0.0923], ["Si", 0.995, 0.5052, 0.0901], ["Si", 0.2518, 0.7496, 0.0912], ["Si", 0.5053, 0.9941, 0.0944], ["Si", 0.7555, 0.2436, 0.0914], ["Si", 0.4981, 0.504, 0.0909], ["Si", 0.7486, 0.7517, 0.0905], ["Ge", 0.1215, 0.3789, 0.0436], ["Si", 0.3775, 0.1226, 0.0548], ["Ge", 0.1283, 0.8652, 0.0401], ["Si", 0.3808, 0.636, 0.0433], ["Ge", 0.6183, 0.3633, 0.0487], ["Si", 0.8773, 0.1281, 0.0385], ["Ge", 0.6062, 0.8576, 0.0436], ["Si", 0.869, 0.63, 0.0413], ["Si", 0.98, 0.2832, 0.9954], ["Ge", 0.2872, 0.9917, 0.0022], ["Si", 0.0121, 0.7278, 0.9926], ["Ge", 0.2336, 0.5304, 0.9967], ["Si", 0.5053, 0.2203, 0.0064], ["Ge", 0.7119, 0.0145, 0.0002], ["Si", 0.4466, 0.7705, 0.9843], ["Ge", 0.7481, 0.4733, 0.998], ["O", 0.1764, 0.7884, 0.863], ["O", 0.2335, 0.0618, 0.724], ["O", 0.207, 0.5438, 0.6782], ["O", 0.8577, 0.3128, 0.879], ["Zr", 0.4656, 0.4001, 0.9186], ["O", 0.7011, 0.8485, 0.5145], ["O", 0.5662, 0.3175, 0.8649], ["O", 0.9884, 0.96, 0.7145], ["O", 0.8855, 0.8412, 0.5926], ["O", 0.4245, 0.9216, 0.9756], ["O", 0.0615, 0.2623, 0.9505], ["O", 0.7917, 0.0775, 0.5719], ["Zr", 0.0215, 0.3659, 0.7459], ["O", 0.7316, 0.7947, 0.6728], ["Zr", 0.0892, 0.114, 0.6855], ["O", 0.3636, 0.0733, 0.5772], ["Zr", 0.2245, 0.3837, 0.6402], ["Zr", 0.7396, 0.7227, 0.5765], ["O", 0.0963, 0.3501, 0.596], ["Zr", 0.8577, 0.8864, 0.9029], ["O", 0.7931, 0.6515, 0.5206], ["Zr", 0.2141, 0.2072, 0.9146], ["O", 0.6819, 0.4922, 0.6945], ["O", 0.4055, 0.8222, 0.8775], ["Zr", 0.6322, 0.842, 0.7867], ["O", 0.6713, 0.5367, 0.8488], ["O", 0.3185, 0.8827, 0.787], ["O", 0.1375, 0.6156, 0.4735], ["O", 0.7013, 0.2311, 0.7062], ["O", 0.9642, 0.7277, 0.6823], ["O", 0.6161, 0.8636, 0.5948], ["O", 0.0917, 0.3229, 0.8709], ["O", 0.1217, 0.1086, 0.4636], ["O", 0.5849, 0.9746, 0.8345], ["O", 0.6316, 0.4795, 0.9518], ["O", 0.1276, 0.5552, 0.8801], ["O", 0.9491, 0.96, 0.4965], ["Zr", 0.2906, 0.9505, 0.8467], ["Zr", 0.6412, 0.9966, 0.5481], ["O", 0.606, 0.1322, 0.9835], ["O", 0.2375, 0.7696, 0.6982], ["Zr", 0.4959, 0.534, 0.8157], ["O", 0.9216, 0.5294, 0.8427], ["O", 0.1116, 0.526, 0.7796], ["Zr", 0.321, 0.9134, 0.5486], ["O", 0.5585, 0.7492, 0.9477], ["O", 0.4615, 0.7887, 0.6741], ["O", 0.3039, 0.4918, 0.9437], ["O", 0.8015, 0.2755, 0.5055], ["Zr", 0.3523, 0.9054, 0.7231], ["Zr", 0.5173, 0.1539, 0.829], ["O", 0.499, 0.2069, 0.7608], ["O", 0.2956, 0.5474, 0.5966], ["O", 0.0165, 0.175, 0.5492], ["O", 0.5855, 0.09, 0.6105], ["O", 0.9061, 0.0503, 0.8867], ["Zr", 0.9613, 0.4572, 0.9025], ["Zr", 0.8066, 0.1492, 0.7556], ["Zr", 0.3085, 0.2257, 0.7536], ["Zr", 0.3935, 0.6146, 0.5488], ["Zr", 0.5439, 0.9182, 0.9038], ["Zr", 0.9259, 0.3327, 0.5515], ["O", 0.4779, 0.5706, 0.8889], ["O", 0.9556, 0.8098, 0.9518], ["O", 0.2159, 0.1648, 0.6378], ["Zr", 0.5598, 0.3447, 0.7189], ["O", 0.8378, 0.5875, 0.9229], ["O", 0.4245, 0.2776, 0.9656], ["O", 0.8045, 0.334, 0.6036], ["Zr", 0.5891, 0.9197, 0.6616], ["O", 0.7918, 0.7417, 0.7591], ["O", 0.0972, 0.614, 0.9738], ["O", 0.3882, 0.2887, 0.6913], ["O", 0.4257, 0.4984, 0.5002], ["O", 0.7648, 0.9726, 0.766], ["Zr", 0.894, 0.8943, 0.6604], ["Zr", 0.2023, 0.1883, 0.5665], ["Zr", 0.0988, 0.6473, 0.7193], ["O", 0.9274, 0.8152, 0.8413], ["O", 0.9445, 0.2119, 0.7118], ["Zr", 0.6662, 0.6285, 0.9071], ["O", 0.3277, 0.3269, 0.8787], ["O", 0.9883, 0.457, 0.5095], ["O", 0.5989, 0.6407, 0.475], ["O", 0.8904, 0.3059, 0.7896], ["O", 0.3077, 0.7546, 0.5044], ["O", 0.1475, 0.2816, 0.788], ["Zr", 0.2185, 0.4207, 0.8296], ["O", 0.467, 0.5294, 0.663], ["O", 0.8794, 0.3843, 0.9743], ["O", 0.3641, 0.3937, 0.7854], ["O", 0.9996, 0.0326, 0.6316], ["O", 0.5344, 0.6885, 0.7889], ["O", 0.3176, 0.5802, 0.8326], ["O", 0.1561, 0.9839, 0.5547], ["O", 0.9477, 0.5184, 0.7169], ["Zr", 0.0464, 0.6683, 0.832], ["O", 0.6364, 0.1095, 0.4808], ["Zr", 0.9296, 0.8909, 0.7765], ["O", 0.0636, 0.7599, 0.7719], ["Zr", 0.3448, 0.6637, 0.6518], ["O", 0.3428, 0.3086, 0.5961], ["O", 0.3213, 0.7295, 0.9569], ["Zr", 0.9645, 0.995, 0.5607], ["O", 0.6942, 0.8019, 0.8782], ["O", 0.5789, 0.3062, 0.6402], ["O", 0.9607, 0.0692, 0.7947], ["O", 0.2335, 0.0749, 0.9566], ["O", 0.1535, 0.0888, 0.8679], ["Zr", 0.6215, 0.4891, 0.6292], ["Zr", 0.2932, 0.6642, 0.8961], ["O", 0.7003, 0.1938, 0.8088], ["Zr", 0.8001, 0.6345, 0.7013], ["O", 0.772, 0.599, 0.6255], ["Zr", 0.4229, 0.174, 0.6333], ["O", 0.4274, 0.0613, 0.8856], ["O", 0.3533, 0.7792, 0.5907], ["O", 0.4345, 0.0257, 0.6744], ["O", 0.2593, 0.2499, 0.5079], ["O", 0.1517, 0.3034, 0.7017], ["O", 0.5626, 0.6067, 0.5785], ["O", 0.6151, 0.4243, 0.7771], ["O", 0.3422, 0.114, 0.8082], ["O", 0.5425, 0.9111, 0.7371], ["Zr", 0.7411, 0.3724, 0.8307], ["O", 0.7157, 0.9585, 0.9419], ["Zr", 0.7304, 0.1895, 0.6352], ["Zr", 0.9841, 0.1753, 0.8494], ["O", 0.4719, 0.9692, 0.507], ["O", 0.7568, 0.0241, 0.6679]]}, "definitions": "The barrier for holes is the channel's valence edge less the insulator's, and that for electrons is the insulator's conduction edge less the channel's. By our own rule, the glass's valence edge passes over one filled level for every 20 anions, which in oxides usually puts it 0.2 to 0.7 eV under the highest, and with nitrogen can put it further. Its conduction edge passes over up to as many empty levels that are spread over fewer than ten atoms.", "notes_on_the_results": {"why_null": "On silicon, melts by this potential put the conduction edges of Al₂O₃, AlN and ZrO₂ 0.9 to 1.7 eV below those from internal photoemission. Si₃Ge wasn't compared, but its faces are mostly silicon, so its barriers are left null too where the cations are mostly Al or mostly Zr."}, "run_times": ["r²SCAN and HSE06 on the channel's crystal in our DFT code (8 atoms): 120 s on 16 vCPUs (Intel Xeon).", "melt, quench and vibrations of the glass with PET-MAD, 6 runs (99 atoms): 888 to 1,535 s each on 4 vCPUs (AMD EPYC, Intel Xeon).", "r²SCAN relaxation of the glass in our DFT code, 6 runs (99 atoms): 70 to 394 s each on 16 vCPUs (AMD EPYC, Intel Xeon).", "levels of the glass in our DFT code, once with HSE06 and twice with dielectric-dependent PBE0, 6 runs (99 atoms): 195 to 486 s each on 16 vCPUs (AMD EPYC, Intel Xeon).", "melt and quench of the insulator on the channel with PET-MAD, 10 runs (218 atoms): 544 to 1,538 s each on 16 vCPUs (AMD EPYC, Intel Xeon).", "r²SCAN relaxation of the stack in our DFT code, 10 runs (218 atoms): 156 to 1,355 s each on 16 vCPUs (AMD EPYC, Intel Xeon)."]}